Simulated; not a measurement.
{"formula": "CaPd4Zn2Al", "space_group": "R-3m", "property": "optical response and colour of a metal", "method": {"name": "r²SCAN", "program": "dft", "known_error": "In our tests on 21 metals, its reflectance near 633 nm missed the measured one by 4 percentage points in the median, but by 19 to 28 in copper, TiN and AuAl₂, and in an earlier test by 38 in VN."}, "notes": ["The spectrum is that of independent particles, without local fields or spin–orbit coupling. The free electrons' damping isn't calculated, but taken as 0.1 eV. The transitions between bands are smeared by 0.1 eV, and their lifetimes, which would smooth peaks and dips, are left out.", "A reflectance is a flat surface's at normal incidence, and the colour is that of its mirror reflection in daylight. They and ε are means over polarisations. The film is free-standing and has that mean ε, and the sunlight is AM1.5G. The sphere is far smaller than the wavelength, and a value for a range is a mean over photon energy.", "The lowest plasmon is taken as the first energy at which ε₁ rises through zero with an ε₂ under 2, or under 5 if that zero is sharp. The strongest peak of energy loss can lie far higher. Over 8 eV ε₁ often grazes zero, so the plasmon can be many eV wide, and another zero could have counted. Its energy hasn't been tested against measurement."], "structure": {"cell": {"a": 4.318, "c": 24.513}, "sites": [["Ca", "3a", 0, 0, 0], ["Pd", "6c", 0, 0, 0.1317], ["Pd", "6c", 0, 0, 0.4012], ["Zn", "6c", 0, 0, 0.2421], ["Al", "3b", 0, 0, 0.5]], "relaxed_in": "r²SCAN", "starting_structure": "a calculated one from the Alexandria database"}, "values": {"unscreened_plasma_energy_of_free_electrons_eV": 5.95, "least_unscreened_plasma_energy_over_polarisations_eV": 4.83, "polarisation_of_plasmon_and_onset": "across c", "lowest_plasmon_eV": 11.04, "interband_onset_eV": null, "reflectance_percent": {"450 nm": 49, "550 nm": 61, "633 nm": 66, "650 nm": 67}, "permittivity_at_633_nm": {"ε1": -7.7, "ε2": 11}, "interband_ε2": {"0.5 eV": 78, "0.75 eV": 36, "1 eV": 20, "1.25 eV": 9.9, "1.5 eV": 9.4, "2 eV": 10, "3 eV": 6.6, "5 eV": 5.3}, "plasmonic_quality_−ε1/ε2_at_633_nm": 0.71, "colour_CIELAB": {"L*": 82, "a*": 0, "b*": 11, "C*": 11}, "sunlight_absorbed_by_an_opaque_piece_percent": 31, "daylight_through_a_10_nm_film_percent": 39, "width_of_hyperbolic_range_eV": 0.0, "absorption_of_a_small_sphere_in_water_um2_per_um3": {"400 to 700 nm": 31, "700 to 1350 nm": 4.7}, "mean_interband_ε2_from_800_to_2500_nm": 25}, "ground_state": {"method": "r²SCAN", "program": "dft", "energy_above_hull_meV_per_atom": 62, "magnetic_order": "none"}, "notes_on_the_results": {"notes": ["The free electrons' plasma energy is 5.95 eV (6.4 across c and 4.8 along c). The plasmon is given for light polarised across c, where the crystal conducts best. That polarisation's ε₁ first rises through zero at 3.71 eV, but with an ε₂ of 5.4 that is too damped to count as a plasmon. The lowest zero that is sharp, or has little loss, is the plasmon at 11.04 eV.", "Up to 8 eV, the mean ε₂ of the transitions between bands has a local peak of 7.5 at 4.3 eV. For light polarised across c, the ε₂ of the transitions between bands is already over 1 at 0.3 eV, the lowest energy that is looked at, so no onset is given. A clear window, in which it stays under 1 just above the plasmon, is looked for only where the plasmon lies under 5 eV.", "At 633 nm, by axis, ε is −9.8 + 7.5i across c and −3.4 + 17i along c. Depending on the polarisation, it reflects 71% across c and 56% along c, a contrast of 15 points.", "Between 0.5 and 5 eV, a small sphere of it in water absorbs with its most prominent peak at 3.64 eV, where its cross-section for each volume is 58 μm² per μm³ and ε is −2.2 + 5.4i for the polarisation that absorbs most. By 5 eV that cross-section has risen further, to 74. The sphere's plasmon needs ε₁ near −3.5 and a small ε₂.", "From 4.34 eV to 5.37 eV, ε₁ is negative for one polarisation and positive for another, and that is the widest of several such stretches. But to count as hyperbolic it has to be larger in size than ε₂ in both, and no such range is 0.05 eV wide. Within that stretch it comes nearest at 5.12 eV, where ε is −1.3 + 5.5i across c and 0.81 + 4.8i along c."]}, "run_times": {"this_property": ["r²SCAN single point with independent-particle optics (8 atoms, 500 k-points, 121 bands, k·p interpolation between the k-points): 81 s on 4 vCPUs (AMD EPYC)."]}}